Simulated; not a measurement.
{"formula": "FrTl2NbS4", "space_group": "I-42m", "property": "effective masses", "method": {"name": "r²SCAN+rVV10 without spin–orbit coupling or phonons, as the bare bands' conductivity masses, averaged over each edge's carriers at 300 K", "program": "The DFT code and BoltzTraP2 26.3.1", "known_error": "Without spin–orbit coupling, masses in compounds of Tl, Pb, Bi, Po or At can be far off, and in our tests on two lead chalcogenides were about four times the measured ones or more."}, "notes": ["A carrier's mass is the harmonic mean over directions.", "The distance to the next band is the least at one k-point, among the states within 0.1 eV of the edge.", "Spin–orbit coupling on its heavy atoms can change the masses markedly.", "Coordinates of k are in the reciprocal axes of the conventional cell.", "The remaining notes are on the crystal's structure and ground state.", "Nearly all the compounds of Fr from which the hull is built are copies of like elements' compounds, so a missing competing phase is likelier than usual.", "The gap in r²SCAN+rVV10 is typically 20 to 30% too narrow, by our tests.", "With spin–orbit coupling a gap in r²SCAN+rVV10 is usually too narrow, so it needn't be nearer the real one than the gap without."], "structure": {"cell": {"a": 7.702, "c": 8.455}, "sites": [["Fr", "2a", 0, 0, 0], ["Tl", "4c", 0, 0.5, 0], ["Nb", "2b", 0, 0, 0.5], ["S", "8i", 0.1753, 0.1753, 0.3514]], "relaxed_in": "r²SCAN+rVV10", "starting_structure": "a guess, made by putting other elements into another crystal's structure, with its cell estimated from like compounds, by learned potentials and a fit to DFT's volumes"}, "values": {"electron_mass_mₑ": 1.7, "electron_masses_by_direction_mₑ": {"in the ab plane": 1.7, "along c": 1.6}, "electron_density_of_states_mass_mₑ": 3.9, "effective_density_of_conduction_states_at_300_K_per_cm3": 1.9e+20, "conduction_bottom_at": "near k = (0, 0, 0.72)", "distance_to_the_next_conduction_band_eV": 0.0, "hole_mass_mₑ": 0.83, "hole_masses_by_direction_mₑ": {"in the ab plane": 0.63, "along c": 2.3}, "hole_density_of_states_mass_mₑ": 1.7, "effective_density_of_valence_states_at_300_K_per_cm3": 5.5e+19, "valence_top_at": "zone-boundary point k = (0.5, 0.5, 0)", "distance_to_the_next_valence_band_eV": 0.17}, "ground_state": {"method": "r²SCAN+rVV10", "program": "dft", "energy_above_hull_meV_per_atom": 24, "magnetic_order": "none"}, "notes_on_the_results": {"notes": ["The conduction band comes within 0.02 eV of its bottom at the zone-boundary point k = (0.5, 0.5, 0) too."]}, "run_times": {"this_property": ["r²SCAN+rVV10 single point with band energies, 2 runs (8 atoms, 45 k-points): 36 s (bands at 1 k-point) and 37 s (bands at 30 k-points) on 4 vCPUs (Intel Xeon).", "r²SCAN+rVV10 single point with band energies, 5 runs (8 atoms, 45 k-points): from 21 s (bands at 165 k-points) to 50 s (bands at 320 k-points) on 16 vCPUs (Intel Xeon), summing to 2.6 min.", "BoltzTraP2, band interpolation and Boltzmann transport (8 atoms, 7 bands, 576 irreducible k-points): 12 s on 4 vCPUs (AMD EPYC).", "Together these used 48 vCPU-minutes."]}}